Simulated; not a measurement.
{"formula": "SrTiO3", "space_group": "Pm-3m", "property": "the electronic and static permittivities, Born charges and optical vibrations at Γ", "method": {"name": "the dielectric response, starting from the crystal as relaxed in LDA", "program": "our DFT code", "run_in": "LDA", "as_run": ["Our DFT code calculated the response to a field and the vibrations at Γ by perturbation theory in LDA, for the relaxed crystal."], "by_quantity": ["birefringence: LDA, of the electrons alone, at long wavelengths; in size", "refractive index: LDA, of the electrons alone, at long wavelengths"], "in_general": "Perturbation theory gives the electronic permittivity and, except in most magnets, the Born charges. Where it can't take the ground state's functional, another stands in. Harmonic vibrations give the ions' part. Against measurements, r²SCAN's electronic permittivity was typically 5% off (HSE06's 2%), at worst 31% high or 66% low, and the top frequency 3%. Across 120 crystals, r²SCAN's static permittivity was typically 4% off below 20, and 21% above. Our DFT code gives the electrons' response and force constants. A repeat uses VASP. Our own scripts take slopes where runs give only forces or Berry phases, impose symmetry and sum rules, find the modes, and apply Gonze and Lee's formulas."}, "notes": ["Our DFT code calculated the response to a field and the vibrations at Γ by perturbation theory in LDA, for the relaxed crystal."], "caution": "Some of these results are doubtful; see the notes after them.", "structure": {"cell": {"a": 3.854}, "sites": [["Sr", "1a", 0, 0, 0], ["Ti", "1b", 0.5, 0.5, 0.5], ["O", "3c", 0, 0.5, 0.5]], "relaxed_in": "LDA", "starting_structure": "a measured one from the Crystallography Open Database"}, "values": {"electronic_permittivity": 6.3, "static_permittivity": null, "refractive_index": 2.51, "birefringence": 0, "lowest_optical_vibration_at_Γ_in_cm⁻¹": -27, "highest_vibration_at_Γ_without_the_longitudinal_shift_in_cm⁻¹": 556, "highest_vibration_at_Γ_with_the_longitudinal_shift_in_cm⁻¹": 790}, "notes_on_the_results": {"notes": ["Electronic permittivity ε∞, with the ions held: 6.30. Well below the gap and above the vibrations, the mean gives a refractive index of 2.510.", "Born charges in e, as means over directions: Sr +2.56, Ti +7.32, O −3.29 (principal values −5.76, −2.06 and −2.06).", "The static permittivity is too unsure to count as a result. A polar vibration, at 27i cm⁻¹, is too near zero to tell whether the crystal would distort, since for such a vibration a real frequency under 52 cm⁻¹ can't be told from an imaginary one. From the electrons and the real vibrations alone, the static permittivity would be 15.0.", "Optical vibrations at Γ, without the longitudinal shift, in cm⁻¹: 27i* (×3), 167* (×3), 225 (×3), 556* (×3). Those marked * are infrared-active. The lowest one's kinetic energy is 73% O, 17% Ti and 11% Sr, and the highest one's 100% O. With the field that a long polar wave brings, the highest frequency in any direction is 790 cm⁻¹, and that vibration's kinetic energy is 79% O and 20% Ti."], "on_the_method": {"caveats": ["The static permittivity is too unsure to count as a result. A polar vibration, at 27i cm⁻¹, is too near zero to tell whether the crystal would distort, since for such a vibration a real frequency under 52 cm⁻¹ can't be told from an imaginary one."]}}, "run_times": {"this_calculation": ["Our DFT code, LDA DFPT Γ-point phonons, permittivity and Born charges with their ground state (5 atoms, 256 k-points, 256-point k-mesh for the field's response in a reduced basis): 41 s on 4 vCPUs (Intel Xeon)."]}}